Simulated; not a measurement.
{"formula": "RbNa2LiCl4", "space_group": "Cmcm", "property": "effective masses", "method": {"name": "r²SCAN+rVV10 without spin–orbit coupling or phonons, as the bare bands' conductivity masses, averaged over each edge's carriers at 300 K", "program": "The DFT code and BoltzTraP2 26.3.1", "known_error": "We have no test on bands as narrow as its holes', whose masses depend strongly on the functional, and whose real carriers often hop as small polarons, while in our tests the electrons' masses of 12 semiconductors were 8% off HSE06's."}, "notes": ["A carrier's mass is the harmonic mean over directions.", "The distance to the next band is the least at one k-point, among the states within 0.1 eV of the edge.", "The remaining notes are on the crystal's structure and ground state.", "The gap of a halide in r²SCAN+rVV10 is typically 25 to 35% too narrow, by our tests."], "values": {"electron_mass_mₑ": 0.43, "electron_masses_by_direction_mₑ": {"along b": 0.43, "along a": 0.43, "along c": 0.44}, "electron_density_of_states_mass_mₑ": 0.43, "effective_density_of_conduction_states_at_300_K_per_cm3": 7.1e+18, "conduction_bottom_at": "Γ", "distance_to_the_next_conduction_band_eV": 0.85, "hole_mass_mₑ": 3.9, "hole_masses_by_direction_mₑ": {"along c": 2.0, "along a": 7.2, "along b": 7.5}, "hole_density_of_states_mass_mₑ": 4.3, "effective_density_of_valence_states_at_300_K_per_cm3": 2.2e+20, "valence_top_at": "Γ", "distance_to_the_next_valence_band_eV": 0.0}, "structure": {"cell": {"a": 4.046, "b": 13.844, "c": 13.709}, "sites": [["Rb", "4c", 0, 0.1109, 0.25], ["Na", "8f", 0, 0.3704, 0.0477], ["Li", "4c", 0, 0.84, 0.25], ["Cl", "4a", 0, 0, 0], ["Cl", "4c", 0, 0.4273, 0.25], ["Cl", "8f", 0, 0.2578, 0.6153]], "relaxed_in": "r²SCAN+rVV10", "starting_structure": "a calculated one from the Alexandria database"}, "ground_state": {"method": "r²SCAN+rVV10", "program": "dft", "energy_above_hull_meV_per_atom": 13, "magnetic_order": "none"}, "run_times": {"this_property": ["r²SCAN+rVV10 single point with band energies, 6 runs (16 atoms, 24 k-points): from 5 s (bands at 40 k-points) to 28 s (bands at 149 k-points) on 16 vCPUs, summing to 91 s.", "BoltzTraP2, band interpolation and Boltzmann transport (16 atoms, 14 bands, 380 irreducible k-points): 18 s on 4 vCPUs (Intel Xeon).", "Together these used 25 vCPU-minutes."]}}